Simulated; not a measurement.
{"step": "CH3CH2CHC* → CH3CHCHC* + H*", "face": "Ir(211)", "about": "Part of a network of reactions for the thermal atomic layer deposition of Ir on itself. The slab was cut from the crystal at rev-vdW-DF2's lattice (a = 3.859 Å), and is 8.5 Å thick, with its lowest 50% of atoms held. It has (111) terraces three atoms wide, between (100) steps. In rev-vdW-DF2's tests of this slab with Cl, CO and an adatom, a finer k-mesh than the energies' moved an energy of adsorption by up to 0.008 eV (0.4%), a wider cell (where the site was the same) by 0.009 eV (0.5%), and more held layers by 0.02 eV (1.2%), where the percentages are of those energies' mean size.", "method": "Plane-wave PAW DFT in our DFT code. rev-vdW-DF2 made the structures and vibrations, from starts that learned potentials proposed, and r²SCAN+rVV10, optB88-vdW and RPBE are single points on those structures. optB88-vdW is close kin to rev-vdW-DF2, so their agreement shows little, and RPBE has no dispersion, so it binds large fragments too weakly. A star marks what is adsorbed. Each fragment is alone in its cell on a clean face, where a film that grows is crowded and rough. Energies are electronic, with no zero-point energy unless they say so. The slab is Ir72, with its lowest 36 atoms held, in a cell of 1.09 nm² by 27.5 Å, with a dipole correction. Its k-mesh is 2×2 shifted for structures and 3×3 shifted for energies, which are extrapolated from a Gaussian smearing of 0.2 eV. Each energy had a search for lower electronic states. rev-vdW-DF2's also tested for a magnet, and the other methods have spin only where it found one. Wavenumbers are with the slab held still, so by the reduced mass the stretch of a bond to one of its atoms is too low, by up to about half where that atom is much the lighter. Reactants and products are each at their lowest found, and apart, from runs that aren't among those timed here. Atoms count as bonded within 1.22 times the sum of their covalent radii plus 0.1 Å, and hollows of different stacking aren't told apart.", "search": "The learned potential PET-MAD began 18 scans and 40 guesses with the bonds half made, and refined the lowest, which it also tried at 24 other places. Another learned potential climbed from 32 copies of the lowest tops. DFT tried 2 of the lowest paths, and a lower one may exist. Moves between sites and conformers are taken to be faster than the step. One calculator jumped between all these structures, which is the likely cause of any warning on its trajectory's energy.", "known_errors": ["Against 15 barriers of small molecules on Ru, Rh, Ir and NiAl, derived from measurements (three are those of functionals that match molecular beams, one of them RPBE), the mean absolute error was 0.41 eV (46% of the mean size) in rev-vdW-DF2, 0.50 (55%) in r²SCAN+rVV10, 0.35 (39%) in optB88-vdW and 0.16 (18%) in RPBE. On average rev-vdW-DF2 put the 7 from the gas 0.56 eV (77%) too low, the 5 splittings on the surface 0.29 eV (31%) too low and the 3 recombinations 0.28 eV (22%) too high. In rev-vdW-DF2, 29 differences between them of over 0.2 eV (0.87 on average) were 58% off, and 86% had the right sign. So rev-vdW-DF2 missed our pass mark (0.2 eV and 25%, with differences under 50% off and 85% right in sign). RPBE met it. Trends between faces are barely tested. No measured case had a halogen, a precursor or a large ligand, or was on Mo or a silicide.", "A random 162 steps were searched again on PET-MAD alone, about three times as hard and from another seed. In rev-vdW-DF2 its top was over 0.1 eV lower (about 14% of a typical barrier) in 24, and that much higher in 11. Only 10 of the lower ones were converged saddles that lead to the products, and those were at most 0.5 eV lower.", "As a test of the program alone, VASP made r²SCAN+rVV10 single points on the same structures for 1099 steps of smaller fragments without spin. Its barriers differed from our DFT code's by a mean 0.004 eV (0.6% of their mean size), and by at most 0.03."], "outcome": "The top is a saddle that was converged on DFT's forces, with a negative curvature along its mode. DFT relaxations from its two sides gave the structures before and after it. Those could stop at 0.05 eV/Å, so either may be a shelf and no true minimum.", "top_above_the_reactants_eV": {"rev-vdW-DF2": 0.55, "r²SCAN+rVV10": 0.49, "optB88-vdW": 0.65, "RPBE": 0.64, "range": "0.16 eV, 27% of their mean size (0.16 eV without RPBE)"}, "reaction_energy_eV": {"rev-vdW-DF2": -0.6, "r²SCAN+rVV10": -0.72, "optB88-vdW": -0.47, "RPBE": -0.28, "range": "0.44 eV, 85% of their mean size (0.25 eV without RPBE)", "signs": "agree"}, "rates": {"about": "By transition-state theory, at kT/h over the highest in free energy of the top and the two sides, with no tunnelling, diffusion or count of equivalent paths. Where two fragments meet, a constant is per site, and is to be multiplied by both coverages. The adsorbate's atoms vibrate harmonically on a rigid slab, with imaginary modes and those under 50 cm⁻¹ raised to that, which understates the entropy of what is loosely bound.", "°C": [200, 300, 400], "forward": {"rev-vdW-DF2_zero_point_change_to_the_top_eV": -0.11, "rev-vdW-DF2_prefactor_over_the_top_at_300_°C_per_s": "4.3e+12", "log10_rate_constant_per_s": {"rev-vdW-DF2": [7.9, 8.8, 9.4], "r²SCAN+rVV10": [8.5, 9.3, 9.8], "optB88-vdW": [6.9, 7.9, 8.7], "RPBE": [6.9, 8.0, 8.7], "range": [1.6, 1.4, 1.1], "range_without_RPBE": [1.6, 1.4, 1.1]}}, "backward": {"rev-vdW-DF2_zero_point_change_to_the_top_eV": 0.03, "rev-vdW-DF2_prefactor_over_the_top_at_300_°C_per_s": "1.4e+13", "log10_rate_constant_per_s": {"rev-vdW-DF2": [0.5, 2.8, 4.3], "r²SCAN+rVV10": [-0.1, 2.2, 3.9], "optB88-vdW": [0.9, 3.1, 4.6], "RPBE": [3.0, 4.8, 6.1], "range": [3.1, 2.6, 2.2], "range_without_RPBE": [1.0, 0.9, 0.7]}}}, "in_rev-vdW-DF2": {"apart": {"CH3CH2CHC*": "C to 3 Ir; C to 1 Ir", "CH3CHCHC*": "C to 3 Ir; C to 1 Ir (×2)", "H*": "H to 2 Ir"}, "along_the_path": {"before": {"eV_against_the_top_on_the_structures_mesh": -0.5, "parting_C4–H6_Å": 1.1, "bonded": "C to 3 Ir; C to 1 Ir"}, "top": {"eV_against_the_top_on_the_structures_mesh": 0.0, "parting_C4–H6_Å": 1.47, "bonded": "C to 3 Ir; C to 1 Ir (×2); H to 1 Ir"}, "after": {"eV_against_the_top_on_the_structures_mesh": -0.64, "parting_C4–H6_Å": 2.54, "bonded": "C to 3 Ir; C to 1 Ir (×2); H to 2 Ir"}}, "at_the_top": {"bonds_to_the_slab_Å": {"C1–Ir(s)": [1.98, 2.02, 2.14], "C2–Ir(s)": [2.15], "C4–Ir(s)": [2.32], "H6–Ir(s)": [1.69]}, "own_bonds_Å": {"C1–C2": 1.44, "C2–C4": 1.46, "C4–C7": 1.51}, "bader_charge_e": -0.21, "bader_charges_e": {"C1": -0.38, "C2": -0.07, "C4": -0.03, "C7": 0.04}, "work_function_eV": {"clean": 5.53, "with_it": 4.54}, "d_band_centre_of_the_bonded_atoms_when_clean_eV": -2.03, "largest_move_of_a_slab_atom_Å": 0.23, "wavenumbers_cm-1": "664i 60 113 193 231 260 350 416 489 525 572 620 852 907 994 1066 1125 1142 1167 1259 1350 1362 1429 1441 1866 2946 3007 3017 3034 3054", "structure_Å": "C1 0.00 0.00 0.98; C2 0.93 -0.41 1.99; H3 0.92 -1.42 2.41; C4 1.98 0.53 2.38; H5 1.65 1.57 2.48; H6 2.84 0.86 1.24; C7 3.02 0.06 3.37; H8 3.36 -0.96 3.14; H9 3.89 0.72 3.38; H10 2.58 0.06 4.38; Ir(s) -0.68 -0.98 -0.65; Ir(s) 1.97 -0.07 0.13; Ir(s) -0.36 1.71 0.05"}}, "run_times": ["a search for a fragment's poses with the learned potential PET-MAD (82 atoms): 509 s on 16 vCPUs (Intel Xeon).", "a search for a step's saddles with the learned potential PET-MAD (82 atoms): 700 s on 16 vCPUs (Intel Xeon).", "rev-vdW-DF2 search for a saddle and its ends in our DFT code, with the learned potential PET-MAD choosing the steps (82 atoms): 825 s on 16 vCPUs (Intel Xeon).", "rev-vdW-DF2 relaxation of a slab in our DFT code (72 atoms): 37 s on 16 vCPUs (AMD EPYC).", "rev-vdW-DF2 single point on a slab in our DFT code, with a search for lower electronic states, 3 runs (72 to 82 atoms): 43 to 546 s each on 16 vCPUs (AMD EPYC).", "r²SCAN+rVV10 single point on a slab in our DFT code, with a search for lower electronic states, 2 runs (72 to 82 atoms): 302 to 308 s each on 16 vCPUs (AMD EPYC, Intel Xeon).", "optB88-vdW single point on a slab in our DFT code, with a search for lower electronic states, 2 runs (72 to 82 atoms): 76 to 81 s each on 16 vCPUs (AMD EPYC).", "RPBE single point on a slab in our DFT code, with a search for lower electronic states, 2 runs (72 to 82 atoms): 53 to 70 s each on 16 vCPUs (AMD EPYC).", "searches for saddles and their ends with a learned potential, and not DFT (82 atoms): 24 s on one shared H100.", "rev-vdW-DF2 force constants of an adsorbate by finite differences in our DFT code, 2 runs (82 atoms): 565 to 1,180 s each on 16 vCPUs (AMD EPYC, Intel Xeon)."]}